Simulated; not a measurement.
{"formula": "C26H38CuN4O8", "space_group": "P1", "property": "orbital make-up of the electronic states", "method": {"name": "r²SCAN+rVV10, with Löwdin's projections of the states", "program": "our DFT code", "known_error": "In our tests on 61 crystals, our DFT code and VASP agreed within 0.05 eV on a centre and 1 point on a share nine times in ten, but another choice of orbitals often changes a share by 10 to 60% of itself, and typically moves a centre by 0.1 eV, or by 0.3 for an early metal's d and 0.7 for a metal's p."}, "notes": ["Our DFT code projects the states on free atoms' orbitals, made orthogonal by Löwdin's method, and our own script averages over energy, so counts and shares are approximate.", "A shell's centre is the mean energy of the middle 80% of its filled states, over all its element's atoms, and its marks are the means around their 10% and 90% points. Its count includes its share of the bonds, so a formally empty shell has one too.", "Energies are from the valence-band top, and states are counted down to −12 eV. A shell may have gaps between its marks, so its centre is a mean and needn't be a level. Weight in a distant band can pull a mark far out, and the centre too.", "The shares of the highest filled and the lowest empty state are means over any states that are degenerate with them. Those within 0.3 eV can differ, since a flatter band nearby can outweigh that state.", "The rest of the states lies in shells that aren't named, such as most elements' outer s, or in no orbital, as between the atoms. Most metals' empty p shells aren't projected on, so their neighbours' counts and shares take in part of that weight.", "The remaining notes are on the crystal's structure and ground state.", "r²SCAN binds monovalent Cu in oxides too weakly against divalent Cu and the metal, by about 0.1 eV for each Cu atom in our test against measurement. So it makes Cu₂O unstable against CuO and Cu, though the real one is stable.", "Without a U, the gap in r²SCAN+rVV10 of a compound with moments on an open d shell can be several times too narrow.", "r²SCAN+rVV10 can choose the wrong magnetic order, or give one to a crystal that really has none."], "caution": "Some of these results are doubtful; see the notes after them.", "structure": {"cell": {"a": 6.471, "b": 10.142, "c": 10.527, "alpha": 90.88, "beta": 81.61, "gamma": 87.14}, "sites": [["N", "1a", 0.0035, 0.0043, 0.0068], ["N", "1a", 0.0312, 0.1847, 0.8994], ["N", "1a", 0.5195, 0.575, 0.3411], ["N", "1a", 0.5576, 0.6292, 0.5354], ["H", "1a", 0.0734, 0.1725, 0.5178], ["H", "1a", 0.0604, 0.8319, 0.0956], ["H", "1a", 0.0988, 0.0813, 0.6558], ["H", "1a", 0.1319, 0.356, 0.8159], ["H", "1a", 0.0896, 0.9941, 0.2832], ["H", "1a", 0.0701, 0.8677, 0.7324], ["H", "1a", 0.0802, 0.6944, 0.724], ["H", "1a", 0.0913, 0.4872, 0.1029], ["H", "1a", 0.0578, 0.3247, 0.1569], ["H", "1a", 0.1514, 0.7875, 0.5827], ["H", "1a", 0.2573, 0.2178, 0.6173], ["H", "1a", 0.1424, 0.466, 0.3346], ["H", "1a", 0.2588, 0.5767, 0.4917], ["H", "1a", 0.331, 0.9515, 0.9992], ["H", "1a", 0.2935, 0.3653, 0.0602], ["H", "1a", 0.3652, 0.1856, 0.8638], ["H", "1a", 0.2797, 0.2254, 0.3102], ["H", "1a", 0.3833, 0.7901, 0.8162], ["H", "1a", 0.4224, 0.9895, 0.6849], ["H", "1a", 0.433, 0.3236, 0.3954], ["H", "1a", 0.5046, 0.8922, 0.5449], ["H", "1a", 0.4878, 0.9057, 0.1813], ["H", "1a", 0.5189, 0.2807, 0.2314], ["H", "1a", 0.5457, 0.5058, 0.1551], ["H", "1a", 0.5065, 0.0069, 0.3164], ["H", "1a", 0.5648, 0.0705, 0.1621], ["H", "1a", 0.5955, 0.2865, 0.7462], ["H", "1a", 0.6632, 0.6548, 0.7078], ["H", "1a", 0.661, 0.8947, 0.6707], ["H", "1a", 0.6841, 0.2012, 0.6002], ["H", "1a", 0.7105, 0.1225, 0.745], ["H", "1a", 0.7285, 0.1169, 0.9713], ["H", "1a", 0.808, 0.8411, 0.2691], ["H", "1a", 0.8342, 0.5985, 0.2503], ["H", "1a", 0.8853, 0.6661, 0.5003], ["H", "1a", 0.9348, 0.369, 0.6487], ["H", "1a", 0.8557, 0.0456, 0.3842], ["H", "1a", 0.9274, 0.1276, 0.2391], ["Cu", "1a", 0.5684, 0.61, 0.9574], ["C", "1a", 0.1018, 0.1808, 0.6173], ["C", "1a", 0.1592, 0.7814, 0.6858], ["C", "1a", 0.2142, 0.0219, 0.9739], ["C", "1a", 0.231, 0.135, 0.9066], ["C", "1a", 0.1714, 0.4006, 0.1377], ["C", "1a", 0.2679, 0.4306, 0.2583], ["C", "1a", 0.3024, 0.667, 0.1903], ["C", "1a", 0.3851, 0.781, 0.7123], ["C", "1a", 0.4001, 0.5308, 0.7363], ["C", "1a", 0.382, 0.3082, 0.3021], ["C", "1a", 0.4201, 0.5931, 0.4604], ["C", "1a", 0.4196, 0.5416, 0.23], ["C", "1a", 0.5007, 0.8958, 0.6493], ["C", "1a", 0.5117, 0.6499, 0.6743], ["C", "1a", 0.5789, 0.9816, 0.2182], ["C", "1a", 0.7182, 0.2178, 0.6977], ["C", "1a", 0.7269, 0.6012, 0.3387], ["C", "1a", 0.7506, 0.6353, 0.4609], ["C", "1a", 0.7866, 0.8106, 0.0081], ["C", "1a", 0.8177, 0.396, 0.9058], ["C", "1a", 0.8061, 0.9334, 0.2171], ["C", "1a", 0.8954, 0.1034, 0.9604], ["C", "1a", 0.9338, 0.2725, 0.6939], ["C", "1a", 0.9223, 0.8931, 0.0821], ["C", "1a", 0.9279, 0.0311, 0.2842], ["C", "1a", 0.9868, 0.304, 0.8293], ["O", "1a", 0.1776, 0.7267, 0.2742], ["O", "1a", 0.3321, 0.4485, 0.6678], ["O", "1a", 0.3373, 0.6984, 0.0721], ["O", "1a", 0.3789, 0.5286, 0.8585], ["O", "1a", 0.7062, 0.8561, 0.9172], ["O", "1a", 0.7098, 0.3599, 0.0049], ["O", "1a", 0.7623, 0.6953, 0.0533], ["O", "1a", 0.801, 0.5087, 0.8547]], "relaxed_in": "r²SCAN+rVV10", "starting_structure": "a measured one from the Crystallography Open Database"}, "values": {"filled_shells": {"N 2p": {"electrons_per_atom": 3.0, "centre_eV": -6.94, "lower_mark_eV": -11.4, "upper_mark_eV": -2.8}, "H 1s": {"electrons_per_atom": 0.7, "centre_eV": -5.51, "lower_mark_eV": -9.7, "upper_mark_eV": -3.2}, "Cu 3d": {"electrons_per_atom": 9.3, "centre_eV": -2.05, "lower_mark_eV": -4.4, "upper_mark_eV": -0.8}, "C 2p": {"electrons_per_atom": 2.7, "centre_eV": -5.48, "lower_mark_eV": -9.4, "upper_mark_eV": -2.6}, "O 2p": {"electrons_per_atom": 4.7, "centre_eV": -3.63, "lower_mark_eV": -7.5, "upper_mark_eV": -1.1}}, "shares_within_0.3_eV_of_the_valence_band_top_percent": {"O 2p": 59, "Cu 3d": 31, "C 2p": 4, "N 2p": 1, "the rest": 4}, "shares_within_0.3_eV_of_the_conduction_band_bottom_percent": {"Cu 3d": 60, "O 2p": 31, "C 2p": 3, "the rest": 5}, "shares_of_the_highest_filled_state_percent": {"O 2p": 60, "Cu 3d": 30, "C 2p": 5, "N 2p": 1, "the rest": 4}, "shares_of_the_lowest_empty_state_percent": {"Cu 3d": 60, "O 2p": 31, "C 2p": 3, "the rest": 5}, "other_spins_edge_below_the_valence_band_top_eV": 0.58, "other_spins_edge_above_the_conduction_band_bottom_eV": 1.79, "top_and_bottom_have_opposite_spins": true}, "ground_state": {"method": "r²SCAN+rVV10", "program": "our DFT code", "energy_above_hull_meV_per_atom": 153, "magnetic_order": "ferromagnetic", "kind_of_order_is_decided_in_this_method": false}, "notes_on_the_results": {"notes": ["What a shell has below the lowest energy that is counted, as in the 2s bands of N, O and F, is left out, so its count can be short. That limit may run through a band here, so the marks and centres of N 2p may depend on it.", "The remaining notes are on the crystal's structure and ground state.", "The crystal's relaxation moved far from the starting structure.", "The magnetic order is undecided, since the lowest states are too close to rank with confidence."]}, "run_times": {"this_property": ["Our DFT code, r²SCAN+rVV10 single point with density of states (77 atoms, 36 k-points, 324-point k-mesh for the density of states, spin-polarised): 15 min on 16 vCPUs (AMD EPYC)."]}}